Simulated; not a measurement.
{"formula": "Zr7O8N4", "space_group": "P-1", "property": "band gap under pressure", "method": {"name": "r²SCAN, from cells of slightly less and more volume with the shape and atoms relaxed, at 0 K", "program": "dft", "known_error": "In our tests of r²SCAN on nine mostly stiff crystals without moments, the gap's dE/d ln V was on average 1.0 eV from the measured one and its dE/dP 7 meV per GPa, though a soft crystal's error per GPa can be many times that."}, "notes": ["The remaining notes are on the crystal's structure and ground state.", "The gap in r²SCAN is typically 20 to 30% too narrow, by our tests."], "caution": "Some of these results are doubtful; see the notes after them.", "structure": {"cell": {"a": 6.165, "b": 6.221, "c": 6.424, "alpha": 100.48, "beta": 99.8, "gamma": 99.23}, "sites": [["Zr", "1a", 0, 0, 0], ["Zr", "2i", 0.1584, 0.6137, 0.3225], ["Zr", "2i", 0.2797, 0.1271, 0.6182], ["Zr", "2i", 0.3961, 0.6773, 0.8664], ["O", "2i", 0.0558, 0.6726, 0.8906], ["O", "2i", 0.1836, 0.4284, 0.5704], ["O", "2i", 0.3231, 0.0812, 0.951], ["O", "2i", 0.4223, 0.8306, 0.5929], ["N", "2i", 0.0695, 0.9244, 0.317], ["N", "2i", 0.4334, 0.5929, 0.1814]], "relaxed_in": "r²SCAN", "starting_structure": "a calculated one from the Materials Project"}, "values": {"gap_slope_with_pressure_meV_per_GPa": null, "gap_slope_with_log_volume_eV": null, "least_direct_gap_slope_with_log_volume_eV": 1.67, "hydrostatic_bulk_modulus_GPa": 183}, "ground_state": {"method": "r²SCAN", "program": "dft", "energy_above_hull_meV_per_atom": 18, "band_gap_eV": 3.08, "magnetic_order": "none"}, "notes_on_the_results": {"notes": ["With 2% less and more volume (steps of 0.02 in ln V), and the shape and atoms relaxed, the pressure changes by +3.95 and −3.36 GPa, which is a bulk modulus of 183 GPa. Each 1% of volume changes a by 0.29%, b by 0.33% and c by 0.44%, and the angles too.", "The r²SCAN gap changes by −53 meV when squeezed and by +69 meV when stretched. Those make no single slope. The squeezed side alone gives a dE/d ln V of 2.67 eV and the stretched side 3.47, and neither counts as a result.", "The least direct gap changes by −31 meV when squeezed and by +36 meV when stretched, so its dE/d ln V is 1.67 eV and its dE/dP is −9.1 meV per GPa."]}, "run_times": {"this_property": ["r²SCAN relaxation in a fixed cell, 9 runs (19 atoms, 180 k-points): from 19 s (4 steps) to 39 s (5 steps) on 16 vCPUs (AMD EPYC), summing to 4.5 min.", "r²SCAN single point with band energies, 3 runs (19 atoms, 48 k-points, bands at 79 k-points): 7 to 9 s each on 16 vCPUs (AMD EPYC), summing to 25 s.", "Together these used 78 vCPU-minutes."]}}